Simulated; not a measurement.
{"formula": "Y3O4Br", "space_group": "Cmcm", "property": "relaxed structure and formation energy", "method": {"name": "r²SCAN", "program": "dft", "known_error": "On oxides and halides in our tests, it missed measured formation enthalpies by 0.07 eV per atom and volumes by 1% on average. Its competing phases and elements may have used any of our builds. Put on one zero, their energies agreed within 0.13 meV per atom in nine of ten, but about one magnetic run in fifty ended in another state."}, "notes": ["A learned potential took the relaxation's first steps, and DFT finished it. No distortion of lower symmetry was looked for, except any that an order of spins or orbitals brings, so the crystal may be unstable against one.", "The hull is built from a list of measured and predicted phases of these elements, in the same method. Most of those were relaxed by a learned potential and then loosely by DFT, which in a few left the potential's cell as it was.", "In our tests the cohesive energies of 22 transition metals missed by 0.4 eV per atom on average, and a compound carries its elements' errors in proportion.", "A label such as Y1 counts that element's sites, in the structure's order.", "Our list of phases has no other structure of this formula, so none was compared.", "The gap in r²SCAN is typically 20 to 30% too narrow, by our tests."], "values": {"formation_energy_eV_per_atom": -3.631, "energy_above_hull_meV_per_atom": 0, "cohesive_energy_eV_per_atom": 6.76, "band_gap_eV": 4.97, "gap_is_direct": true, "least_direct_gap_eV": 4.97, "density_g_per_cm3": 4.93, "volume_Å3_per_atom": 17.29, "magnetic_order": "none", "dimensions_of_bonding": 3, "is_polar": false, "nearest_neighbours_Å": {"Y–O": 2.17, "Y–Br": 3.21}, "neighbours": {"Y1": "5 O (1 at 2.17, 2 at 2.20 and 2 at 2.28 Å)", "Y2": "5 O at 2.21 to 2.30 Å and 2 Br at 3.21 Å [1 more Br at 3.87 Å]", "O1": "3 Y (1 at 2.17 and 2 at 2.21 Å)", "O2": "4 Y (2 at 2.20 and 2 at 2.24 Å)", "O3": "4 Y (2 at 2.26, 1 at 2.28 and 1 at 2.30 Å)", "Br": "4 Y at 3.21 Å"}, "shortest_distances_of_other_pairs_Å": {"Y–Y": 3.42}, "lowest_mixture_of_other_formulas": [{"formula": "Y2O3", "space_group": "Ia-3", "share_of_atoms": 0.625, "formation_energy_eV_per_atom": -3.871, "structure_is_from": "the Materials Project"}, {"formula": "YOBr", "space_group": "P4/nmm", "share_of_atoms": 0.375, "formation_energy_eV_per_atom": -3.231, "structure_is_from": "the Materials Project"}], "energy_above_that_mixture_meV_per_atom": 0}, "structure": {"cell": {"a": 4.064, "b": 11.721, "c": 11.616}, "sites": [["Y", "4c", 0, 0.3819, 0.25], ["Y", "8f", 0, 0.3141, 0.603], ["O", "4c", 0, 0.5666, 0.25], ["O", "4c", 0, 0.809, 0.25], ["O", "8f", 0, 0.27, 0.0896], ["Br", "4a", 0, 0, 0]], "relaxed_in": "r²SCAN", "before_relaxation": {"source": "a calculated one from the Materials Project", "space_group": "Cmcm", "cell": {"a": 4.061, "b": 11.718, "c": 11.614}, "sites": [["Y", "4c", 0, 0.3816, 0.25], ["Y", "8f", 0, 0.3145, 0.6028], ["O", "4c", 0, 0.5664, 0.25], ["O", "4c", 0, 0.8087, 0.25], ["O", "8f", 0, 0.2699, 0.0894], ["Br", "4a", 0, 0, 0]]}}, "notes_on_the_results": {"notes": ["Through its 5 O, Y1 shares edges with 4 Y, and corners with 6 Y (Y–O–Y 129 to 134°). Through its 5 O and 2 Br, Y2 shares edges with 8 Y, and corners with 4 Y.", "The formation energy is relative to hcp Y (ferromagnetic in r²SCAN, unlike the real metal; the moments lower that metal by about 40 meV per Y atom), O₂ molecules and solid Br₂.", "The relaxed crystal is itself among the listed phases, one from the Materials Project, and the Materials Project or the COD lists a sample in its space group.", "No moments survive from a start with parallel spins.", "The band gap is direct, at Γ."]}, "run_times": {"relaxation_and_ground_state": ["r²SCAN single point, 2 runs (16 atoms): 16 s (40 k-points, spin-polarised) and 19 s (180 k-points) on 4 vCPUs (AMD EPYC).", "r²SCAN relaxation (16 atoms, 40 k-points, 4 steps): 15 s on 4 vCPUs (AMD EPYC).", "r²SCAN single point with band energies (16 atoms, 40 k-points, bands at 56 k-points): 7 s on 16 vCPUs (AMD EPYC).", "r²SCAN single point with band energies (16 atoms, 40 k-points, bands at 4 k-points): 9 s on 4 vCPUs (AMD EPYC).", "Together these used 5.8 vCPU-minutes."]}}